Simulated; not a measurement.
{"formula": "Pb3ZrTi2O9", "space_group": "Cm", "property": "point defect", "of": {"defect": "Ti on Zr's site"}, "method": {"name": "r²SCAN supercell at one k-point, searched from several starting structures in PBEsol, relaxed in VASP, given its energies by single points in our DFT code, corrected for its size, and set against HSE06's band edges", "program": "VASP 6.6.1 for the supercells' structures, with our DFT code for their energies, our DFT code for the band edges and the permittivity, and pydefect 0.10.1 for the correction", "known_error": "This sort of defect wasn't checked systematically, but donors' levels deeper than 0.1 eV were 0.4 eV from measured ones on average, and anion vacancies' 0.6 eV; formation energies were 0.5 eV off for Schottky and Frenkel pairs, nearly all in halides, and a like calculation of neutral oxygen vacancies was 0.8 eV off. All those tests but the oxygen vacancies' had VASP's energies for the supercells, and not our DFT code's. The cells weren't relaxed again in our DFT code, which would usually change the energies only slightly."}, "notes": ["Charges from +4 to −2 were calculated, in a supercell of 90 atoms whose images lie 10.3 Å apart. There, at one mean-value k-point, away from Γ, VASP relaxed 23 defect structures with PBEsol, and then, with r²SCAN, the best at each charge that the defect held. A relaxation stops, often at its first step in the second functional, once it is predicted to gain under 4 meV more in the first or 8 meV in the second, and that gain is counted. One that runs out of steps may have up to 50 meV left. The size correction (after Kumagai and Oba) uses a static permittivity of 22 to 172 by axis.", "Where Ti has a partly filled d or f shell, its levels are less sure, since r²SCAN misplaces such a shell.", "The remaining notes are on the crystal's structure and ground state.", "The gap in r²SCAN is typically 20 to 30% too narrow, by our tests."], "caution": "Some of these results are doubtful; see the notes after them.", "structure": {"cell": {"a": 10.277, "b": 5.603, "c": 7.035, "beta": 85.87}, "sites": [["Pb", "2a", 0, 0, 0], ["Pb", "2a", 0.3346, 0, 0.3257], ["Pb", "2a", 0.6577, 0, 0.6918], ["Zr", "2a", 0.976, 0, 0.4957], ["Ti", "2a", 0.3055, 0, 0.8242], ["Ti", "2a", 0.6511, 0, 0.1651], ["O", "2a", 0.1192, 0, 0.6615], ["O", "2a", 0.4409, 0, -0.0332], ["O", "2a", 0.7878, 0, 0.3039], ["O", "4b", 0.0345, 0.2623, 0.297], ["O", "4b", 0.1962, 0.2527, -0.0254], ["O", "4b", 0.358, 0.2449, 0.6414]], "relaxed_in": "r²SCAN", "starting_structure": "a calculated one from the Materials Project"}, "values": {"host_band_gap_eV": 3.38, "stable_charges": null, "transition_levels": [{"charges": "+4/0", "above_valence_band_eV": null, "below_conduction_band_eV": null}], "formation_energy_with_fermi_level_at_valence_band_top_eV": {"+4": null, "+2": null, "0": -0.19, "-2": 6.81}, "formation_energy_with_fermi_level_in_mid_gap_eV": -0.19, "growth_for_these_energies": {"favours_the_defect": "most", "chemical_potentials_from_elements_at_0_K_eV": {"Ti": -8.03, "Zr": -9.03}, "in_equilibrium_with": ["the phases into which the crystal would decompose, in its place", "solid PbO from the Materials Project", "solid ZrO₂ from the Materials Project", "solid PbTiO₃ from the Materials Project"]}}, "ground_state": {"method": "r²SCAN", "program": "our DFT code", "energy_above_hull_meV_per_atom": 20, "magnetic_order": "none"}, "notes_on_the_results": {"notes": ["Its formation energy is below zero at every Fermi level, so either the crystal takes up this defect in bulk, or a competing phase that would limit it isn't listed.", "Aligned by the mean electrostatic potential, HSE06's valence-band top lies 0.40 eV below r²SCAN's, and its conduction-band bottom 0.51 eV above r²SCAN's, whose gap is 2.48 eV with the supercell's settings. These values leave out spin–orbit coupling, which narrows the ground state's gap by 0.03 eV. Unless it is said below, a deep level stays put while those edges move, so its depth changes by that edge's shift.", "The formation energies and levels are from single points in our DFT code with r²SCAN, at the same k-point, on the structures that VASP relaxed: the perfect cell's and the defect's at charges of +4, +3, +2, +1, 0, −1 and −2. The elements' energies are our DFT code's too, as the chemical potentials are. The structures, the spins and the orbitals that decide which states count are VASP's. So are r²SCAN's own gap and band edges above.", "It isn't clear whether one of its orbitals shifts with a band edge from r²SCAN to HSE06, which leaves its acceptor level (between 2.86 and 3.38 eV above the valence-band top) unsettled.", "At a charge of 0, it has 5 O at 1.76 to 2.01 Å, where Zr had 5 O at 1.94 to 2.09 Å. At a charge of +4, it has 6 O at 1.83 to 2.10 Å, where Zr had 5 O at 1.94 to 2.09 Å, and lies 0.5 Å off the site, and one O atom has moved 1.5 Å off its site, and two O have formed a bond of 1.46 Å.", "At a charge of +2 it or the atoms near it can rearrange, but the best such structure that was found didn't come out stable: it has 6 O at 1.82 to 2.12 Å, where Zr had 5 O at 1.94 to 2.09 Å, and lies 0.5 Å off the site, and one O atom has moved 1.4 Å off its site, and two O have formed a bond of 1.49 Å.", "These energies put the crystal 20 meV per atom above its competing phases of other formulas, which is within the functional's error, so it is taken as level with them, which narrows the chemical potentials' range or fixes them.", "These further numbers aren't settled. A state at a charge of −1 isn't counted, since a carrier is too loosely held for this method to be trusted on its energy. If it is counted, then by r²SCAN's own states, at +4, +3, +2, +1, 0, −1 and −2, (0/−1) lies 0.01 eV below the conduction-band bottom. A carrier in a wide orbital is counted from its band edge there, and moves with it from r²SCAN to HSE06. The energy of so spread an electron depends on the cell. At its one k-point, the perfect crystal's lowest empty level lies 0.13 eV above the conduction-band bottom.", "With the Fermi level at the valence-band top, the formation energy is 2.86 eV at a charge of +1. By these runs that charge is never stable.", "O₂ is taken as no richer than at 1000 K and 1 bar, and all else is at 0 K. With the Fermi level near enough to the valence-band top its energy is below zero, so it would form until it had pushed the Fermi level back.", "At a charge of −2, where it isn't stable, the last carriers may be the band's own, which only so small a cell holds near the defect. An electron that might trap itself beside it wasn't sought. This Ti has no valence electron left to give once the defect's charge is 0, so at +4 the further holes are on the host's atoms. Only the nearest neighbours are listed, so longer bonds may be left out. In such a compound of Pb and Ti, HSE06's gap may be too wide as well as too narrow, and the levels' depths err with it. The edges' error also passes into the formation energies of charged states, and of those with a shallow or localised carrier.", "With two or more holes, this defect may have a lower structure than the search found, since the atoms around it can then bond or move in more ways than were tried. So the values that this is likeliest to change aren't given, and the others are for the structures that were found."]}, "run_times": {"this_property": ["Our DFT code, r²SCAN single point (15 atoms, 48 k-points): 14 s on 4 vCPUs (Intel Xeon).", "Our DFT code, HSE06 single point with band energies (15 atoms, 48 k-points, bands at 4 k-points): 63 s on 16 vCPUs (AMD EPYC).", "Our DFT code, r²SCAN single point with band energies (15 atoms, 90 k-points, bands at 4 k-points): 22 s on 4 vCPUs (Intel Xeon).", "Our DFT code, r²SCAN DFPT Γ-point phonons, permittivity and Born charges with their ground state (15 atoms, 48 k-points, further k-points of its own for the field's response): 40 s on 16 vCPUs (AMD EPYC).", "Our DFT code, r²SCAN DFPT Γ-point phonons with their ground state (15 atoms, 240 k-points): 98 s on 16 vCPUs (AMD EPYC).", "pydefect, finite-size charge corrections, 29 runs: 2 to 13 s each on 4 vCPUs (AMD EPYC), summing to 1.8 min.", "Our DFT code, r²SCAN single point, 8 runs (90 atoms, 1 k-point): from 29 s to 98 s (spin-polarised, charged cell) on 4 vCPUs (Intel Xeon), summing to 7.7 min.", "Its runs, timed or not, include those on the perfect crystal, and any on an element, but not those behind its hull of competing phases."]}}